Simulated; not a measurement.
{"material": "amorphous ZnSnO₃", "defect": "interstitial Cl", "method": "These results are calculated by density functional theory, in the hybrid HSE06 unless a key names another functional. The film is modelled by 6 periodic cells, with no surface, which were chosen from 8 for a low energy and a wide gap. First the learned potential PET-MAD-S 1.6 quenched them from the melt at about 60 K/ps, with springs to keep hot anions from pairing. r²SCAN then aged each by keeping whichever of over 100 local disturbances lowered it, and r²SCAN+rVV10 relaxed it to zero stress. Plain r²SCAN then relaxed its atoms once more. Each site is a random hollow of a cell. The film only relaxes about the defect, and isn't melted or annealed with it, so an impurity that was there during growth may be bonded otherwise. The search can move the defect by a bond or more, and to another place at each charge. Our plane-wave PAW DFT code relaxed each charge at fixed volume and spin, first in r²SCAN (500 eV) from distorted starts and from the neighbouring charges' structures, and then in HSE06 (450 eV) from the best of those, at the k-point (¼, ¼, ¼), with Γ too for the band edges. Spin–orbit coupling and zero-point motion are left out. Charged cells have Kumagai and Oba's correction, and vertical levels that of Gake et al., both in our own code, with the film's dielectric constants from perturbation theory in r²SCAN, at Γ in one to three of its cells.", "known_error": "In our tests, mostly on vacancies, H and main-group guests in oxides and nitrides, a site's thermodynamic level in HSE06 moved by 0.05 eV in VASP at the same structures (root mean square), by 0.2 in a cell four times as large, and by 0.2 with 60% more starts, which moved a mean of six sites by 0.1. Most hardly moved, and a few by 1 eV or more. Those starts moved HSE06's vertical levels by 0.4 eV, and formation energies in both HSE06 and r²SCAN by 0.2, apart from two sites in Si₃N₄. Where we compared them, HSE06's gaps of such cells lay from about 1.5 eV under measured ones (SiO₂ and AlN) to about 1 over (Nb₂O₅), so whether a level near an edge is in a real film's gap isn't settled.", "check_against_measurements": "In HSE06, eleven vertical levels in amorphous oxides were 0.9 eV from measured absorption, photoemission and detrapping energies (root mean square), which misses our bar of 0.6, though an absorption also has the attraction that these leave out. The error in a change was 1.2 eV, against 2.1 for predicting none. HSE06's thermodynamic levels in two silicate glasses failed against redox potentials in melts: under 80% of pairs were in order, and changes were worse than predicting none. A melt compensates each charge and these cells don't, and the errors follow the defect's charge, by about 1 eV for each unit.", "definitions": "A level is the Fermi level at which two relaxed charges are equal in energy, whatever barrier lies between them. A vertical level keeps the atoms of its first charge, and has no attraction between electron and hole. Each method's edges are its own highest filled and lowest empty levels of the same cell with nothing added. They can be tail states, and they and the film's own traps can lie on the miscoordinated atoms that a fast quench leaves. U is the level at which a charge gains an electron less that at which it loses one. It is given only at sites where every carrier is on or beside the defect, so its mean needn't be the difference of the mean levels. A carrier counts as spread if under about half of it lies in a sphere of 15 atoms' volume. So small a cell can't hold a shallow, hydrogen-like state. A state with no unpaired electron is spin-restricted. Each method has its own state of each charge, which is the lowest that it found, except that one with a spread carrier has to be 0.7 eV lower to count, and one with a carrier trapped elsewhere 0.5 eV. Charges that weren't tried can be lower, as the film itself can trap further carriers. A bond is any contact within 0.45 Å of the covalent radii's sum that no third atom bridges at over 80°. Formation energies have the Fermi level at the method's own valence edge, and exchange atoms with Cl₂ molecules. They leave out what the glass itself gained, where undoing the defect shows a gain. An atom's spin or share is that in its Voronoi cell.", "charges_tried": ["+1", "0", "−1"], "site": "2 of 6", "place_angstrom": [6.72, 6.83, 8.5], "the_host_cells_atoms_by_number_of_bonds_in_r2scan": {"O": {"3": 45, "4": 18}, "Sn": {"5": 6, "6": 15}, "Zn": {"3": 1, "4": 16, "5": 4}}, "structure_before_relaxing_made_from_the_r2scan_host": {"lattice_angstrom": [[10.832, 0.157, 0.045], [0.161, 10.828, 0.126], [0.05, 0.124, 10.786]], "positions_angstrom": {"O1": [7.28, -0.57, 0.47], "O2": [10.28, 3.53, 4.04], "O3": [2.62, 6.85, 2.33], "O4": [10.74, 2.54, 8.62], "O5": [5.34, 1.03, 0.39], "O6": [4.28, 2.23, 5.21], "O7": [0.46, 10.65, 7.97], "O8": [9.92, 6.3, 5.51], "O9": [4.39, 8.04, 4.31], "O10": [1.92, 6.47, 4.87], "O11": [2.83, 9.47, 8.55], "O12": [0.17, 2.83, 1.3], "O13": [7.66, 4.17, 1.11], "O14": [9.12, 6.74, 0.62], "O15": [7.57, 5.59, 3.53], "O16": [1.75, 1.35, 4.8], "O17": [0.41, 8.41, 3.28], "O18": [4.75, 5.29, 4.32], "O19": [4.87, 3.87, 10.19], "O20": [6.71, 4.65, 6.32], "O21": [9.94, 0.94, 10.78], "O22": [2.7, 4.18, 1.03], "O23": [7.06, 5.13, 9.09], "O24": [1.08, 6.51, 10.76], "O25": [10.76, 5.83, 2.49], "O26": [5.93, 1.9, 8.03], "O27": [9.7, 0.95, 5.51], "O28": [4.84, 3.27, 2.33], "O29": [9.82, 4.44, -0.44], "O30": [8.26, 7.7, 7.91], "O31": [2.02, 3.95, 3.64], "O32": [3.64, 6.99, 9.78], "O33": [3.99, 10.4, 5.9], "O34": [1.18, 4.23, 6.24], "O35": [2.93, 9.92, 3.08], "O36": [1.48, 7.09, 7.54], "O37": [-1.18, 8.91, 6.09], "O38": [4.21, 9.32, 0.66], "O39": [2.71, 1.56, 2.23], "O40": [9.89, 5.79, 8.17], "O41": [9.67, 9.1, 1.05], "O42": [6.54, 8.41, 2.37], "O43": [10.62, 8.41, 9.11], "O44": [4.95, 7.73, 7.36], "O45": [5.39, 0.21, 3.29], "O46": [6.78, 7.31, 10.35], "O47": [8.55, 10.86, 8.56], "O48": [5.07, 6.04, 1.7], "O49": [1.81, 4.07, 9.32], "O50": [3.94, 4.8, 7.3], "O51": [1.45, 9.39, 5.44], "O52": [8.63, 10.2, 3.62], "O53": [1.51, 9.02, 11.17], "O54": [6.7, 10.35, 6.12], "O55": [0.16, 11.2, 2.95], "O56": [2.75, 1.19, 10.45], "O57": [2.77, 1.43, 7.46], "O58": [6.71, 7.42, 5.26], "O59": [8.24, 1.8, 1.86], "O60": [7.07, 2.43, 4.32], "O61": [7.81, 2.42, 9.65], "O62": [5.51, -0.72, 8.87], "O63": [8.64, 2.92, 6.92], "Sn64": [5.4, 8.87, 5.83], "Sn65": [10.45, 10.08, 4.61], "Sn66": [9.1, 2.76, 0.29], "Sn67": [3.53, 0.73, 3.95], "Sn68": [3.55, 4.93, 2.71], "Sn69": [5.7, 10.12, 1.67], "Sn70": [0.89, 2.21, 3.1], "Sn71": [9.3, 10.88, 1.84], "Sn72": [7.09, 3.52, 8.0], "Sn73": [5.95, 6.79, 3.45], "Sn74": [2.37, 8.17, 3.92], "Sn75": [1.81, 7.9, 9.37], "Sn76": [9.7, 1.3, 7.5], "Sn77": [2.15, 10.49, 6.96], "Sn78": [0.85, 4.44, 0.28], "Sn79": [6.75, 0.69, 9.56], "Sn80": [0.47, 5.12, 4.43], "Sn81": [0.2, 7.51, 1.44], "Sn82": [3.96, 2.6, 11.47], "Sn83": [10.29, 7.51, 7.21], "Sn84": [8.54, 6.44, 9.51], "Zn85": [8.84, 2.72, 4.95], "Zn86": [5.46, 8.07, 9.18], "Zn87": [2.52, 2.88, 5.98], "Zn88": [5.37, 5.97, 6.77], "Zn89": [6.1, 5.05, 0.19], "Zn90": [3.61, 4.97, 9.21], "Zn91": [3.83, 7.4, 0.88], "Zn92": [5.63, 3.63, 4.93], "Zn93": [4.76, 1.12, 6.81], "Zn94": [10.32, 10.14, 9.84], "Zn95": [1.72, 2.03, 9.06], "Zn96": [7.82, 8.21, 0.88], "Zn97": [8.82, 5.42, 2.09], "Zn98": [2.51, 5.79, 6.59], "Zn99": [2.32, 10.43, 1.28], "Zn100": [7.88, -1.35, 7.1], "Zn101": [8.05, 5.95, 5.42], "Zn102": [3.93, 10.55, 9.74], "Zn103": [11.06, 4.34, 8.01], "Zn104": [6.79, 3.03, 2.44], "Zn105": [7.26, 11.3, 4.49], "Cl106": [6.72, 6.83, 8.5]}}, "gap_in_hse06_ev": 2.52, "gap_in_r2scan_ev": 1.28, "levels": [{"charges": "+1/0", "above_valence_edge_in_hse06_ev": 2.04, "below_conduction_edge_in_hse06_ev": 0.48, "above_valence_edge_in_r2scan_ev": 0.98}, {"charges": "0/−1", "above_valence_edge_in_hse06_ev": 1.61, "below_conduction_edge_in_hse06_ev": 0.91, "above_valence_edge_in_r2scan_ev": 0.7}, {"charges": "+1/−1", "above_valence_edge_in_hse06_ev": 1.82, "below_conduction_edge_in_hse06_ev": 0.69, "above_valence_edge_in_r2scan_ev": 0.84}], "vertical_levels": [{"from_charge": "0", "to_charge": "−1", "above_valence_edge_in_hse06_ev": 3.24, "below_conduction_edge_in_hse06_ev": -0.72, "notes_on_hse06": ["Here it lies within the conduction band."]}], "u_by_charge_in_hse06_ev": {"0": -0.43}, "states_in_hse06": [{"charge": "+1", "unpaired_electrons": 0, "carriers": "on or beside the defect", "lowest_of_the_charges_tried_at_fermi_levels": "below 1.82 eV", "formation_energy_in_hse06_ev": 0.2, "formation_energy_in_r2scan_ev": 0.81, "correction_included_in_hse06_ev": 0.31, "bonds_of_the_added_Cl": "O at 1.63, Zn at 2.28 Å", "new_bonds_between_anions": ["O46–Cl106 at 1.63 Å"], "other_minima": [{"uncorrected_energy_over_this_in_hse06_ev": 0.22, "unpaired_electrons": 0}], "unpaired_electrons_tried_in_either_method": [0, 2], "starts": {"HSE06": 2, "r²SCAN": 21}, "largest_force_ev_per_angstrom": 0.029, "relaxed_positions_of_atoms_that_moved_over_0.15_angstrom": {"O9": [4.42, 8.05, 4.0], "O23": [7.35, 5.15, 9.3], "O30": [8.31, 7.35, 7.51], "O32": [3.43, 6.99, 9.71], "O36": [1.46, 7.36, 7.48], "O40": [10.25, 5.82, 8.18], "O42": [6.52, 8.36, 2.18], "O43": [10.36, 8.29, 9.15], "O44": [4.68, 7.71, 6.85], "O46": [7.46, 8.0, 9.85], "O56": [2.61, 1.24, 10.59], "O58": [6.77, 7.59, 5.03], "O62": [5.26, -0.44, 8.65], "Sn64": [5.39, 8.94, 5.49], "Sn75": [1.59, 7.9, 9.41], "Sn83": [10.33, 7.49, 7.03], "Sn84": [8.92, 6.41, 9.5], "Zn86": [4.46, 8.5, 8.52], "Zn87": [2.63, 2.92, 6.08], "Zn88": [5.13, 5.91, 6.45], "Zn89": [6.14, 4.75, 0.28], "Zn93": [4.82, 0.97, 6.92], "Zn94": [10.11, 10.11, 9.8], "Zn96": [7.97, 8.29, 0.96], "Zn98": [2.39, 5.88, 6.66], "Zn100": [7.83, -1.56, 7.05], "Zn101": [8.0, 6.15, 5.61], "Zn102": [3.86, 10.72, 9.87], "Zn103": [11.08, 4.18, 7.92], "Cl106": [5.95, 7.42, 9.87]}}, {"charge": "0", "unpaired_electrons": 1, "carriers": "on or beside the defect", "formation_energy_in_hse06_ev": 2.23, "formation_energy_in_r2scan_ev": 1.8, "bonds_of_the_added_Cl": "Zn at 2.24, Zn at 2.62, Zn at 2.62 Å", "atoms_with_most_spin": [{"atom": "O46", "spin": 0.76, "from_the_added_atom_angstrom": 2.4, "bonds": "Zn at 2.08, Sn at 2.14, Zn at 2.26 Å"}, {"atom": "Cl106", "spin": 0.16}], "unpaired_electrons_tried_in_either_method": [1], "starts": {"HSE06": 1, "r²SCAN": 24}, "largest_force_ev_per_angstrom": 0.028, "relaxed_positions_of_atoms_that_moved_over_0.15_angstrom": {"O3": [2.47, 6.96, 2.25], "O9": [4.41, 8.04, 4.07], "O13": [7.65, 4.02, 1.18], "O14": [8.59, 6.55, 0.5], "O23": [7.23, 5.14, 9.16], "O24": [0.77, 6.52, 10.75], "O30": [8.27, 7.24, 7.35], "O32": [3.28, 6.94, 9.72], "O36": [1.47, 7.32, 7.44], "O40": [10.22, 5.89, 8.24], "O41": [9.72, 8.94, 1.2], "O42": [6.53, 8.39, 2.19], "O43": [10.41, 8.4, 9.01], "O44": [4.73, 7.65, 6.92], "O46": [8.01, 8.53, 9.49], "O50": [3.78, 4.74, 7.25], "O56": [2.65, 1.25, 10.55], "O58": [6.77, 7.6, 5.0], "O62": [5.29, -0.43, 8.67], "Sn64": [5.4, 8.9, 5.57], "Sn75": [1.54, 7.9, 9.39], "Sn81": [0.4, 7.52, 1.61], "Sn83": [10.34, 7.48, 6.99], "Sn84": [8.7, 6.52, 9.33], "Zn86": [4.48, 8.3, 8.65], "Zn87": [2.63, 2.92, 6.1], "Zn88": [5.12, 5.85, 6.43], "Zn89": [6.2, 4.8, 0.17], "Zn93": [4.86, 0.94, 6.92], "Zn94": [10.09, 10.15, 9.72], "Zn96": [7.9, 8.3, 0.78], "Zn98": [2.37, 5.83, 6.64], "Zn100": [7.81, -1.58, 7.22], "Zn101": [8.0, 6.14, 5.55], "Zn102": [3.87, 10.7, 9.84], "Zn104": [6.79, 2.88, 2.47], "Cl106": [5.98, 7.49, 10.1]}}, {"charge": "−1", "unpaired_electrons": 0, "lowest_of_the_charges_tried_at_fermi_levels": "above 1.82 eV", "formation_energy_in_hse06_ev": 3.84, "formation_energy_in_r2scan_ev": 2.49, "correction_included_in_hse06_ev": -0.06, "bonds_of_the_added_Cl": "Zn at 2.23, Zn at 2.34, Sn at 2.53 Å", "unpaired_electrons_tried_in_either_method": [0], "starts": {"HSE06": 2, "r²SCAN": 13}, "largest_force_ev_per_angstrom": 0.018, "relaxed_positions_of_atoms_that_moved_over_0.15_angstrom": {"O3": [2.63, 6.79, 2.59], "O8": [9.74, 6.17, 5.67], "O9": [4.95, 8.48, 3.49], "O10": [1.45, 6.61, 5.0], "O11": [2.86, 9.52, 8.7], "O14": [9.29, 6.76, 0.61], "O15": [7.57, 5.41, 3.51], "O20": [6.59, 4.54, 6.32], "O23": [7.21, 5.06, 9.08], "O24": [1.16, 6.49, 10.9], "O25": [10.66, 5.92, 2.62], "O30": [8.44, 7.72, 8.04], "O36": [1.5, 7.25, 7.59], "O38": [4.55, 9.07, 0.64], "O40": [10.14, 5.87, 8.32], "O41": [9.83, 9.19, 1.02], "O42": [7.1, 8.24, 2.35], "O43": [10.71, 8.47, 9.22], "O44": [3.66, 7.7, 5.6], "O46": [6.95, 7.19, 10.46], "O50": [3.77, 4.81, 7.19], "O51": [1.41, 9.52, 5.49], "O53": [1.75, 8.91, 11.4], "O54": [6.69, 10.15, 6.0], "O58": [6.51, 7.21, 5.19], "Sn64": [5.29, 8.83, 5.5], "Sn69": [5.8, 9.76, 1.99], "Sn73": [6.09, 6.73, 3.24], "Sn74": [2.36, 8.16, 4.12], "Sn80": [0.32, 5.11, 4.47], "Sn84": [8.66, 6.35, 9.55], "Zn86": [5.47, 8.24, 9.83], "Zn88": [5.06, 5.85, 6.2], "Zn91": [3.54, 7.42, 1.01], "Zn96": [8.05, 8.28, 0.7], "Zn98": [2.4, 5.95, 6.54], "Zn99": [1.93, 10.53, 1.58], "Zn101": [7.92, 5.83, 5.46], "Zn102": [3.97, 10.59, 10.0], "Cl106": [5.53, 7.6, 7.69]}}]}